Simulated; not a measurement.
{"formula": "Ni2TaGa", "space_group": "Fm-3m", "property": "surface energy and work function", "of": {"face": "(1 0 0)", "terminations": ["2 Ni, with TaGa at 1.48 Å beneath it as cut", "TaGa, with 2 Ni at 1.48 Å beneath it as cut"]}, "method": {"name": "r²SCAN on a slab", "program": "dft", "known_error": "In our r²SCAN tests, work functions were 0.2 eV too low on average and up to 0.7 (37 faces of 16 crystals), and five elements' mean surface energies within 21% of measurement; compounds' are untested."}, "notes": ["The slab has no spin, so any moment that Ni would take up at the face is left out.", "The surface stress is rough: in our test on one face of a metal, it went from 0.8 to 1.9 N/m with the mesh and the thickness.", "The cut breaks 22.8 Ni–Ga (2.56 Å), 22.8 Ni–Ta (2.56 Å), 11.4 Ni–Ni (2.96 Å) and 11.4 Ta–Ga (2.96 Å) bonds per nm², for the two new faces together.", "The slab's two sides differ, so its energy and stress are their means, and any pair of numbers is in the order of the terminations.", "The slab is bare and stoichiometric. A learned potential (PET-OMat) chose its cut and starting positions, from which r²SCAN relaxed it, with its middle held. A reconstruction may have been missed, and no other thickness was tried.", "The values leave out spin–orbit coupling.", "The remaining notes are on the crystal's structure and ground state.", "A real form can lie above another if it is made at high pressure or temperature. DFT can also misrank two forms, as r²SCAN puts rutile above anatase, and hcp Co above bcc."], "values": {"mean_surface_energy_J_per_m2": 2.58, "work_function_eV": [4.7, 4.08], "mean_tensile_surface_stress_averaged_over_directions_N_per_m": 3.6, "outer_atoms_move_out_from_slab_middle_A": [{"Ni": -0.14}, {"Ga": 0.04, "Ta": -0.07}]}, "structure": {"cell": {"a": 5.922}, "sites": [["Ni", "8c", 0.25, 0.25, 0.25], ["Ta", "4a", 0, 0, 0], ["Ga", "4b", 0.5, 0.5, 0.5]], "relaxed_in": "r²SCAN", "starting_structure": "a measured one from the Crystallography Open Database", "slab": {"atoms": 20, "thickness_A": 14.8, "surface_cell": {"a": 4.19, "b": 4.19, "gamma": 90.0}}}, "ground_state": {"method": "r²SCAN", "program": "dft", "energy_above_hull_meV_per_atom": 37, "magnetic_order": "none"}, "notes_on_the_results": {"notes": ["Another cut of this face gives 2.67 J/m².", "The remaining notes are on the crystal's structure and ground state.", "The crystal lies 37 meV per atom above another structure of this formula, one from Alexandria in space group P6_3/mmc."]}, "run_times": {"this_property": ["The learned potential PET-OMat, first guess at the structure, which DFT may not use (4 atoms): 9 s on 4 vCPUs (AMD EPYC).", "The learned potential PET-OMat, screening and relaxations of candidate slabs, 3 runs (at most 112 atoms): from 31 s (1 face) to 93 s (7 faces) on 16 vCPUs (AMD EPYC), summing to 2.8 min.", "r²SCAN relaxation in a fixed cell, 5 runs (cell with vacuum): from 17 s (20 atoms, 81 k-points, 5 steps) to 73 s (40 atoms, 45 k-points, 6 steps) on 16 vCPUs (AMD EPYC), summing to 3.6 min.", "r²SCAN single point, 6 runs: from 21 s (20 atoms, 169 k-points, cell with vacuum) to 66 s (40 atoms, 104 k-points, cell with vacuum) on 16 vCPUs (AMD EPYC), summing to 4.0 min.", "r²SCAN single point, 4 runs: from 26 s (4 atoms, 3,211 k-points) to 89 s (8 atoms, 1,976 k-points) on 4 vCPUs (AMD EPYC), summing to 3.4 min.", "Together these used 3.0 vCPU-hours.", "These runs were for 5 cuts of its faces together."]}}